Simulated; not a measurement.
{"formula": "C6H6F4N2O3", "space_group": "P2_1", "property": "electric field gradients and quadrupole couplings", "method": {"name": "r²SCAN+rVV10", "program": "dft", "known_error": "In our tests on 74 crystals, 83 quadrupole couplings of various elements lay typically 10% from the measured ones, and within 25% four times in five, though small ones can be far off."}, "notes": ["The gradients are for atoms at rest. Vzz is the tensor's principal value of largest size. A coupling is the size of eQVzz/h, for the isotope's tabulated quadrupole moment Q (Stone, IAEA, INDC(NDS)-0833, 2021). A site's number counts its element's sites in the structure's order.", "Our tests had no ²H, and no ¹⁴N in a molecule. Where water or a CH₃, NH₃ or NH₄ group turns, a measured coupling is an average, and can be far smaller.", "The remaining notes are on the crystal's structure and ground state.", "In a crystal of molecules, the gap in r²SCAN+rVV10 was typically 35 to 45% narrower than by G₀W₀ in our tests."], "caution": "Some of these results are doubtful; see the notes after them.", "structure": {"cell": {"a": 5.275, "b": 6.641, "c": 11.757, "beta": 101.92}, "sites": [["C", "2a", 0.0593, 0, 0.1823], ["C", "2a", 0.0795, 0.6399, 0.1493], ["C", "2a", 0.1915, 0.8251, 0.1988], ["C", "2a", 0.2315, 0.8959, 0.6385], ["C", "2a", 0.3067, 0.3359, 0.9351], ["C", "2a", 0.3024, 0.726, 0.5652], ["H", "2a", 0.0202, 0.9051, 0.6208], ["H", "2a", 0.1376, 0.143, 0.2171], ["H", "2a", 0.2667, 0.0339, 0.95], ["H", "2a", 0.2849, 0.6361, 0.8967], ["H", "2a", 0.3078, 0.0361, 0.6097], ["H", "2a", 0.4994, 0.9117, 0.7814], ["O", "2a", 0.1857, 0.4732, 0.1614], ["O", "2a", 0.3236, 0.8566, 0.7569], ["O", "2a", 0.4693, 0.8367, 0.0067], ["N", "2a", 0.1666, 0.1618, 0.9166], ["N", "2a", 0.1852, 0.5034, 0.8842], ["F", "2a", 0.2146, 0.7605, 0.451], ["F", "2a", 0.2025, 0.5488, 0.5898], ["F", "2a", 0.4351, 0.8167, 0.2595], ["F", "2a", 0.4378, 0.2005, 0.4183]], "relaxed_in": "r²SCAN+rVV10", "starting_structure": "a measured one from the Crystallography Open Database"}, "values": {"sites": {"C1": {"Vzz_1e21_V_per_m2": -3.1, "asymmetry": 0.52}, "C2": {"Vzz_1e21_V_per_m2": 2.86, "asymmetry": 0.8}, "C3": {"Vzz_1e21_V_per_m2": 4.34, "asymmetry": 0.32}, "C4": {"Vzz_1e21_V_per_m2": 3.05, "asymmetry": 0.64}, "C5": {"Vzz_1e21_V_per_m2": 2.06, "asymmetry": 0.56}, "C6": {"Vzz_1e21_V_per_m2": -4.69, "asymmetry": 0.03}, "H1": {"Vzz_1e21_V_per_m2": 2.66, "asymmetry": 0.06, "isotope": "2H", "quadrupole_coupling_size_MHz": 0.184, "highest_NQR_line_MHz": 0.141}, "H2": {"Vzz_1e21_V_per_m2": 2.76, "asymmetry": 0.07, "isotope": "2H", "quadrupole_coupling_size_MHz": 0.191, "highest_NQR_line_MHz": 0.146}, "H3": {"Vzz_1e21_V_per_m2": 2.61, "asymmetry": 0.19, "isotope": "2H", "quadrupole_coupling_size_MHz": 0.18, "highest_NQR_line_MHz": 0.144}, "H4": {"Vzz_1e21_V_per_m2": 3.06, "asymmetry": 0.19, "isotope": "2H", "quadrupole_coupling_size_MHz": 0.211, "highest_NQR_line_MHz": 0.169}, "H5": {"Vzz_1e21_V_per_m2": 2.62, "asymmetry": 0.06, "isotope": "2H", "quadrupole_coupling_size_MHz": 0.181, "highest_NQR_line_MHz": 0.138}, "H6": {"Vzz_1e21_V_per_m2": 3.22, "asymmetry": 0.17, "isotope": "2H", "quadrupole_coupling_size_MHz": 0.223, "highest_NQR_line_MHz": 0.176}, "O1": {"Vzz_1e21_V_per_m2": -13.5, "asymmetry": 0.53, "isotope": "17O", "quadrupole_coupling_size_MHz": 8.36, "highest_NQR_line_MHz": 2.39}, "O2": {"Vzz_1e21_V_per_m2": 16.9, "asymmetry": 0.92, "isotope": "17O", "quadrupole_coupling_size_MHz": 10.4, "highest_NQR_line_MHz": 2.8}, "O3": {"Vzz_1e21_V_per_m2": -11.9, "asymmetry": 0.95, "isotope": "17O", "quadrupole_coupling_size_MHz": 7.4, "highest_NQR_line_MHz": 1.97}, "N1": {"Vzz_1e21_V_per_m2": -5.43, "asymmetry": 0.64, "Vzz_axis": "at 87° to the line to its nearest atom, an H", "isotope": "14N", "quadrupole_coupling_size_MHz": 2.68, "highest_NQR_line_MHz": 2.44}, "N2": {"Vzz_1e21_V_per_m2": -6.14, "asymmetry": 0.53, "Vzz_axis": "at 90° to the line to its nearest atom, an H", "isotope": "14N", "quadrupole_coupling_size_MHz": 3.04, "highest_NQR_line_MHz": 2.68}, "F1": {"Vzz_1e21_V_per_m2": 27.0, "asymmetry": 0.02}, "F2": {"Vzz_1e21_V_per_m2": 27.1, "asymmetry": 0.02}, "F3": {"Vzz_1e21_V_per_m2": 28.8, "asymmetry": 0.09}, "F4": {"Vzz_1e21_V_per_m2": 26.8, "asymmetry": 0.03}}}, "ground_state": {"method": "r²SCAN+rVV10", "program": "dft", "energy_above_hull_meV_per_atom": 202, "magnetic_order": "none"}, "notes_on_the_results": {"notes": ["By Löwdin's projections, N1's p orbital along the axis of Vzz holds 1.53 electrons, and the two across it 1.26 each on average; N2's p orbital along the axis of Vzz holds 1.53 electrons, and the two across it 1.25 each on average. These counts move charge from anions to cations, so they compare only between sites with like neighbours, and to about 0.03 electron. In our tests such counts followed large changes of a gradient, but not always those of about 10%.", "Where the asymmetry is near 1, Vzz's sign and axis say little.", "The remaining notes are on the crystal's structure and ground state.", "Its volume ends 6% smaller than in the measured structure from which it began. The calculation leaves out thermal and zero-point expansion."]}, "run_times": {"this_property": ["r²SCAN+rVV10 single point with electric field gradients (42 atoms, 108 k-points): 22 s on 16 vCPUs (AMD EPYC).", "r²SCAN+rVV10 single point (42 atoms, 108 k-points): 32 s on 16 vCPUs (AMD EPYC).", "Together these used 14 vCPU-minutes."]}}